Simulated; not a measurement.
{"formula": "CrFe4Ir", "space_group": "F-43m", "property": "magnetocrystalline anisotropy and orbital moments", "method": {"name": "r²SCAN with spin–orbit coupling, by second variation with a local stand-in for r²SCAN's exchange–correlation kernel in the spins' response", "program": "dft", "known_error": "We haven't tested its orbital moments against measurements."}, "notes": ["Orbital moments are means over a site's atoms, within atomic spheres, in second variation, and positive where parallel to the atom's spin.", "The finest k-mesh has 512 points, with 54 empty bands and a smearing of 0.1 eV.", "The remaining notes are on the crystal's structure and ground state.", "r²SCAN puts the magnetic metals Cr, Fe and Co too low in energy beside many of their compounds, so one that has been made can seem unstable, most of all where that element is among its competing phases.", "r²SCAN can give a metal moments that are too large, or that the real one lacks, and can choose the wrong order."], "structure": {"cell": {"a": 6.716}, "sites": [["Cr", "4a", 0, 0, 0], ["Fe", "16e", 0.6245, 0.6245, 0.6245], ["Ir", "4c", 0.25, 0.25, 0.25]], "relaxed_in": "r²SCAN", "starting_structure": "a calculated one from the Alexandria database"}, "values": {"anisotropy_constant_MJ_per_m3": null, "spin_magnetisation_T": 1.16, "orbital_moments_μB": {"spins along a": {"Cr": 0.019, "Fe": 0.058, "Ir": 0.067}}}, "ground_state": {"method": "r²SCAN", "program": "dft", "energy_above_hull_meV_per_atom": 113, "magnetic_order": "ferrimagnetic"}, "notes_on_the_results": {"notes": ["In the calculated order, spins are parallel out to 2.38 Å, and opposed in all of the Cr–Fe pairs at 2.79 Å. The real crystal's pattern can be another.", "Spin–orbit coupling is added to the collinear state by second variation. In r²SCAN the spin moments within atomic spheres are Cr −3.37, Fe 2.72, Ir 0.57 μB.", "The crystal and its order are cubic, so to second order in the coupling no direction is favoured. The fourth-order constant that is left isn't calculated. In a metal it is usually some hundredths of a MJ/m³, but can be much more where an atom has a large orbital moment."]}, "run_times": {"this_property": ["r²SCAN single point with force-theorem magnetic anisotropy (6 atoms, 8×8×8 k-mesh, spin-polarised): 43 s on 4 vCPUs (Intel Xeon)."]}}